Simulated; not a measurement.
{"formula": "Sr4SbS2", "space_group": "Cmcm", "property": "magnetic ground state among collinear orders", "method": {"name": "r²SCAN+rVV10", "program": "dft", "known_error": "On insulators without a U in our tests, it told rightly whether a magnet has a net moment or is an antiferromagnet in 124 of 135, missed measured ordered moments by 0.4 μB on average, and gave an order to 9 of 22 that really have none. Its competing phases and elements may have used any of our builds. Put on one zero, their energies agreed within 0.13 meV per atom in nine of ten, but about one magnetic run in fifty ended in another state."}, "notes": ["The moments are spins alone, and a site's is that within a sphere whose radius is about 0.4 of its atom's shortest bond.", "A label such as Sr2 counts that element's sites, in the structure's order.", "The values leave out spin–orbit coupling."], "caution": "Some of these results are doubtful; see the notes after them.", "structure": {"cell": {"a": 4.446, "b": 14.096, "c": 14.455}, "sites": [["Sr", "4a", 0, 0, 0], ["Sr", "4c", 0, 0.4402, 0.25], ["Sr", "8f", 0, 0.2679, 0.621], ["Sb", "4c", 0, 0.1124, 0.25], ["S", "8f", 0, 0.3671, 0.0558]], "relaxed_in": "r²SCAN+rVV10", "starting_structure": "a calculated one from the Alexandria database"}, "values": {"magnetic_order": "antiferromagnetic", "kind_of_order_is_decided_in_this_method": true, "net_moment_μB_per_formula_unit": 0.0, "site_moments_μB": {"Sr2": [0.06, -0.06], "Sr3": [0.03, -0.03]}, "list_of_orders": [{"order": "the ground state's order", "energy_meV_per_magnetic_atom": -5.6}, {"order": "parallel spins", "energy_meV_per_magnetic_atom": 0}, {"order": "no moments", "energy_meV_per_magnetic_atom": 82}]}, "ground_state": {"method": "r²SCAN+rVV10", "program": "dft", "energy_above_hull_meV_per_atom": 68}, "notes_on_the_results": {"notes": ["By their coarse meshes of k-points, the list's energies can be several meV off.", "Spins are parallel out to 4.13 Å, and opposed in all of the Sr3–Sr3 pairs at 4.18 Å and in none of the Sr2–Sr2 pairs at 4.45 Å.", "This is the lowest state found from eight collinear starts. The list's distances and energies, per magnetic atom, are from rougher runs with fewer k-points, on the structure relaxed from parallel spins. With the full k-points, and relaxed only where that promised a gain, this state lies 5.6 meV per magnetic atom below parallel spins. Relaxing this order promised next to no gain, so its structure is the one to which the parallel start relaxed. Most of the moment lies outside the spheres of the atoms that count as magnetic, so these energies aren't couplings between those atoms' spins. In the list, the states at 0 and +82 are metals. The atoms that count as magnetic here are 3/4 of the Sr.", "In r²SCAN+rVV10, a gap as narrow as this crystal's is often half the real one, or less."]}}